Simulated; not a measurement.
{"formula": "MoCrRh4", "space_group": "Amm2", "property": "Bader charges", "method": {"name": "r²SCAN, with Bader's analysis of the density", "program": "our DFT code", "known_error": "In our tests on over 100 crystals, our DFT code's and VASP's mean charges of an element differed by 0.01 e in the median, and by about 0.3 e at most, in perchlorates, where our DFT code's match a calculation with all the electrons."}, "notes": ["Sites are numbered by element in the order of the structure's list, and are given only where an element's atoms differ by 0.05 e or more.", "A Bader charge is not an oxidation state: in a salt it's usually smaller, and in an alloy it also counts how the atoms share the space.", "Our own script averages the atoms' charges, and gives any maximum of the density on a bond between two like atoms of a non-metal or metalloid to those atoms.", "Electrons between the atoms, as in an electride, count as an atom's unless the density has a maximum there.", "The remaining notes are on the crystal's structure and ground state.", "r²SCAN puts the magnetic metals Cr, Fe and Co too low in energy beside many of their compounds, so one that has been made can seem unstable, most of all where that element is among its competing phases.", "r²SCAN can give a metal moments that are too large, or that the real one lacks, and can choose the wrong order."], "values": {"mean_charges_e": {"Mo": 0.86, "Cr": 0.9, "Rh": -0.44}, "charges_of_unlike_sites_e": {"Rh1": -0.35, "Rh2": -0.55, "Rh3": -0.53, "Rh4": -0.34}, "mean_basin_volumes_Å3": {"Mo": 12.8, "Cr": 10.1, "Rh": 15.1}}, "structure": {"cell": {"a": 4.333, "b": 2.731, "c": 14.056}, "sites": [["Mo", "2a", 0, 0, 0], ["Cr", "2b", 0.5, 0, 0.2223], ["Rh", "2a", 0, 0, 0.3352], ["Rh", "2a", 0, 0, 0.6697], ["Rh", "2b", 0.5, 0, 0.5569], ["Rh", "2b", 0.5, 0, 0.8858]], "relaxed_in": "r²SCAN", "starting_structure": "a calculated one from the Alexandria database"}, "ground_state": {"method": "r²SCAN", "program": "our DFT code", "energy_above_hull_meV_per_atom": 57, "magnetic_order": "antiferromagnetic"}, "run_times": {"this_property": ["Our DFT code, r²SCAN single point with Bader charges (12 atoms, 648 k-points, spin-polarised): 73 s on 16 vCPUs (AMD EPYC)."]}}